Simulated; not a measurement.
{"formula": "La3AuN", "space_group": "Pnma", "property": "orbital make-up of the electronic states", "method": {"name": "r²SCAN+rVV10, with Löwdin's projections of the states", "program": "our DFT code", "known_error": "In our tests on 61 crystals, our DFT code and VASP agreed within 0.05 eV on a centre and 1 point on a share nine times in ten, but another choice of orbitals often changes a share by 10 to 60% of itself, and typically moves a centre by 0.1 eV, or by 0.3 for an early metal's d and 0.7 for a metal's p."}, "notes": ["Our DFT code projects the states on free atoms' orbitals, made orthogonal by Löwdin's method, and our own script averages over energy, so counts and shares are approximate.", "A shell's centre is the mean energy of the middle 80% of its filled states, over all its element's atoms, and its marks are the means around their 10% and 90% points. Its count includes its share of the bonds, so a formally empty shell has one too.", "What a shell has below the lowest energy that is counted, as in the 2s bands of N, O and F, is left out, so its count can be short.", "Energies are from the Fermi level, and states are counted down to −12 eV. A shell may have gaps between its marks, so its centre is a mean and needn't be a level. Weight in a distant band can pull a mark far out, and the centre too.", "Densities of states are of both spins, and are converged to about 5%, except beside narrow peaks and in dips. Those at the Fermi level are averaged over about 0.1 eV, so beside a steep edge they take in its tail.", "The rest of the states lies in shells that aren't named, such as most elements' outer s, or in no orbital, as between the atoms. Most metals' empty p shells aren't projected on, so their neighbours' counts and shares take in part of that weight.", "The d shell of La is wide enough to take in part of the neighbours' states, so its weight in the filled states and at the Fermi level can be too high.", "The f shell of La is empty in the free atom, so its count is mixed in from other states, and its weight in the filled states and at the Fermi level depends much on the projection.", "These states are calculated without spin–orbit coupling, which would split Au 5d."], "structure": {"cell": {"a": 7.243, "b": 10.065, "c": 6.95}, "sites": [["La", "4c", 0.0242, 0.25, 0.097], ["La", "8d", 0.2104, 0.0478, 0.7041], ["Au", "4c", 0.4411, 0.25, 0.971], ["N", "4a", 0, 0, 0]], "relaxed_in": "r²SCAN+rVV10", "starting_structure": "a calculated one from the Open Quantum Materials Database"}, "values": {"filled_shells": {"La 5d": {"electrons_per_atom": 2.0, "centre_eV": -1.86, "lower_mark_eV": -4.6, "upper_mark_eV": -0.2}, "La 4f": {"electrons_per_atom": 0.2, "centre_eV": -2.13, "lower_mark_eV": -4.6, "upper_mark_eV": -0.3}, "Au 5d": {"electrons_per_atom": 9.4, "centre_eV": -4.89, "lower_mark_eV": -5.0, "upper_mark_eV": -4.7}, "N 2p": {"electrons_per_atom": 3.9, "centre_eV": -2.96, "lower_mark_eV": -3.8, "upper_mark_eV": -2.1}}, "states_at_the_fermi_level_per_eV_per_atom": 0.56, "mean_states_per_eV_per_atom_in_ranges_from_the_fermi_level": {"−1.5 to 0 eV": 0.65, "−0.3 to 0 eV": 0.73, "0 to 0.3 eV": 0.55, "0 to 1.5 eV": 0.92}, "shares_at_the_fermi_level_percent": {"La 5d": 71, "La 4f": 6, "Au 5d": 3, "N 2p": 2, "the rest": 19}, "states_at_the_fermi_level_per_eV_per_atom_of_its_element": {"La 5d": 0.66, "La 4f": 0.053, "Au 5d": 0.071, "N 2p": 0.045}}, "ground_state": {"method": "r²SCAN+rVV10", "program": "our DFT code", "energy_above_hull_meV_per_atom": 0, "magnetic_order": "none"}, "notes_on_the_results": {"notes": ["Within 1.5 eV of the Fermi level the density of states, per eV and atom and averaged over about 0.1 eV, is highest (1.45) at the upper end of that range. Within 1.5 eV of the Fermi level it is lowest (0.25) at the lower end of that range."]}, "run_times": {"this_property": ["Our DFT code, r²SCAN+rVV10 single point with density of states (20 atoms, 100 k-points, 630-point k-mesh for the density of states): 1.7 min on 16 vCPUs (AMD EPYC)."]}}